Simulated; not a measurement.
{"formula": "LiAgGa2Te4", "space_group": "I-4", "property": "spin–orbit splittings at the band edges", "method": {"name": "r²SCAN with spin–orbit coupling", "program": "dft", "known_error": "In our tests on 11 semiconductors with no atom heavier than tellurium, r²SCAN's split-off energies were typically 5% under the measured ones (in Carrier and Wei, arXiv:cond-mat/0403409), while its gaps are usually too narrow, and its spin splittings have had only one test against measurement (Sakano et al., arXiv:1205.3005)."}, "notes": ["The bands, and so the gap, were made self-consistent with spin–orbit coupling, with no atom moved.", "Coordinates of k are in the reciprocal axes of the conventional cell.", "The remaining notes are on the crystal's structure and ground state.", "r²SCAN+rVV10 puts Cu's and Ag's filled d levels too high, so such a compound's gap is typically 0.6 to 1.1 eV too narrow, and can close.", "With spin–orbit coupling a gap in r²SCAN+rVV10 is usually too narrow, so it needn't be nearer the real one than the gap without."], "values": {"r²SCAN_gap_without_the_coupling_eV": 1.56, "r²SCAN_gap_with_the_coupling_eV": 1.35, "valence_top_at": "near k = (0.01, 0, 0)", "conduction_bottom_at": "Γ", "valence_split_off_energy_eV": 0.73, "valence_spin_splitting_meV": 7, "valence_spin_splitting_coefficient_α_eV_Å": 0.26, "conduction_spin_splitting_meV": 0, "conduction_spin_splitting_coefficient_α_eV_Å": "under 0.05"}, "structure": {"cell": {"a": 6.329, "c": 11.882}, "sites": [["Li", "2a", 0, 0, 0], ["Ag", "2c", 0, 0.5, 0.25], ["Ga", "2b", 0, 0, 0.5], ["Ga", "2d", 0, 0.5, 0.75], ["Te", "8g", 0.2333, 0.2536, 0.6229]], "relaxed_in": "r²SCAN+rVV10", "starting_structure": "a calculated one, made by putting other elements into a structure from the Materials Project or the Crystallography Open Database and relaxing it with the learned potential PET-OMat"}, "ground_state": {"method": "r²SCAN+rVV10", "program": "dft", "energy_above_hull_meV_per_atom": 0, "magnetic_order": "none"}, "notes_on_the_results": {"notes": ["Without the coupling, the valence edge at Γ has three levels within 134 meV. With it, the second pair of levels there lies 96 meV lower than the first, and the third 787 meV lower. That fits one threefold level which the crystal field has split, with a split-off energy of 732 meV, though the levels' orbitals weren't examined.", "Without the coupling, the conduction edge isn't a threefold level that lies clear of the other bands, so it gets no split-off energy.", "Spins at the valence edge: the band's two branches lie 7.4 meV apart. The edge lies 0.014 Å⁻¹ from Γ, where time reversal makes them meet, and 1.5 meV higher than the band there. Near Γ they part by 2αk, with a linear coefficient α of 0.26 eV Å across [0 0 1] and next to nothing along it. The spins turn the opposite way to k as k goes round the point, in Dresselhaus's pattern. Their component along any one axis makes up at most 50% of their squared length, with each direction of k weighted by its splitting squared. Rashba's pattern makes up 0% of the spins' squared length, with the same weights.", "Spins at the conduction edge: the band's two branches lie within 1 meV of each other. Near Γ they have no splitting that is linear in k, or one with a coefficient under 0.05 eV Å. The fit gives about 0.021, which is too small to be resolved here."]}, "run_times": {"this_property": ["r²SCAN single point, 2 runs (8 atoms): 4 s (36 k-points) and 20 s (200 k-points) on 4 vCPUs (AMD EPYC).", "r²SCAN single point with band energies, 2 runs (8 atoms, 36 k-points): 12 s (bands at 62 k-points) and 13 s (bands at 18 k-points) on 4 vCPUs (AMD EPYC).", "r²SCAN+SOC single point with band energies (8 atoms, 36 k-points, with a search for the band edges over many further k-points): 24 s on 16 vCPUs (AMD EPYC).", "Together these used 9.7 vCPU-minutes."]}}